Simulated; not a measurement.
{"formula": "Rb2PbPdF6", "space_group": "Fm-3m", "property": "relaxed structure and formation energy", "method": {"name": "r²SCAN", "program": "dft", "known_error": "On oxides and halides in our tests, it missed measured formation enthalpies by 0.07 eV per atom and volumes by 1% on average. Its competing phases and elements may have used any of our builds. Put on one zero, their energies agreed within 0.13 meV per atom in nine of ten, but about one magnetic run in fifty ended in another state."}, "notes": ["A learned potential took the relaxation's first steps, and DFT finished it. No distortion of lower symmetry was looked for, except any that an order of spins or orbitals brings, so the crystal may be unstable against one.", "The values with spin–orbit coupling rest on a further run, with no atom moved and the spins started along c. All the others leave it out. In our tests on four compounds of Pb, formation energies lay 0.12 eV per atom below measured enthalpies on average without the coupling, and 0.03 below with it.", "The hull is built from a list of measured and predicted phases of these elements, in the same method. Most of those were relaxed by a learned potential and then loosely by DFT, which in a few left the potential's cell as it was.", "In our tests the cohesive energies of 22 transition metals missed by 0.4 eV per atom on average, and a compound carries its elements' errors in proportion.", "Without spin–orbit coupling, which lowers free atoms of Tl, Pb, Bi and Po, the cohesive energy is too high.", "The formation energy is relative to bcc Rb, fcc Pb, fcc Pd (ferromagnetic in r²SCAN, unlike the real metal; the moments lower that metal by about 10 meV per Pd atom) and F₂ molecules.", "Our list of phases has no other structure of this formula, so none was compared.", "Its gap is called direct or indirect in the zone of the magnetic cell, which is twice as large as the crystal's primitive cell and folds its bands.", "r²SCAN can choose the wrong magnetic order, or give one to a crystal that really has none."], "caution": "Some of these results are doubtful; see the notes after them.", "values": {"formation_energy_eV_per_atom": -2.379, "energy_above_hull_meV_per_atom": 52, "cohesive_energy_eV_per_atom": 3.75, "band_gap_eV": 1.78, "gap_is_direct": false, "least_direct_gap_eV": 1.79, "density_g_per_cm3": 5.28, "volume_Å3_per_atom": 18.81, "magnetic_order": "antiferromagnetic", "kind_of_order_is_decided_in_this_method": true, "net_moment_μB_per_formula_unit": 0.0, "formation_energy_with_spin_orbit_eV_per_atom": -2.344, "band_gap_with_spin_orbit_eV": 1.69, "dimensions_of_bonding": 3, "is_polar": false, "nearest_neighbours_Å": {"Pd–F": 2.17, "Pb–F": 2.38, "Rb–F": 3.22}, "neighbours": {"Rb": "12 F at 3.22 Å [RbF₁₂ cuboctahedron]", "Pb": "6 F at 2.38 Å [PbF₆ octahedron]", "Pd": "6 F at 2.17 Å [PdF₆ octahedron]", "F": "1 Pd at 2.17 Å, 1 Pb at 2.38 Å (Pd–F–Pb 180°) and 4 Rb at 3.22 Å"}, "shortest_distances_of_other_pairs_Å": {"Rb–Pb": 3.94, "Rb–Pd": 3.94}, "lowest_mixture_of_other_formulas": [{"formula": "Rb2PdF4", "space_group": "P4/mmm", "share_of_atoms": 0.7, "formation_energy_eV_per_atom": -2.378, "structure_is_from": "OQMD"}, {"formula": "PbF2", "space_group": "Fm-3m", "share_of_atoms": 0.3, "formation_energy_eV_per_atom": -2.557, "structure_is_from": "the Materials Project"}], "energy_above_that_mixture_meV_per_atom": 52}, "structure": {"cell": {"a": 9.095}, "sites": [["Rb", "8c", 0.25, 0.25, 0.25], ["Pb", "4a", 0, 0, 0], ["Pd", "4b", 0.5, 0.5, 0.5], ["F", "24e", 0.2618, 0, 0]], "relaxed_in": "r²SCAN", "before_relaxation": {"source": "a calculated one from the Alexandria database", "space_group": "Fm-3m", "cell": {"a": 9.224}, "sites": [["Rb", "8c", 0.25, 0.25, 0.25], ["Pb", "4a", 0, 0, 0], ["Pd", "4b", 0.5, 0.5, 0.5], ["F", "24e", 0.2609, 0, 0]]}}, "notes_on_the_results": {"notes": ["Through its 6 F, Pb shares corners with 6 Pd. Through its 6 F, Pd shares corners with 6 Pb. That count leaves out Rb.", "Without a U, the gap in r²SCAN of a compound with moments on an open d shell can be several times too narrow."]}, "run_times": {"relaxation_and_ground_state": ["The learned potential PET-MAD, first guess at the structure, which DFT may not use (10 atoms): 11 s on 4 vCPUs (Intel Xeon).", "r²SCAN single point, 6 runs: from 8 s (10 atoms, 4×4×4 k-mesh, light settings) to 22 s (20 atoms, 32 k-points, spin-polarised, light settings) on 4 vCPUs (Intel Xeon), summing to 89 s.", "r²SCAN single point (20 atoms, 108 k-points, spin-polarised): 13 s on 16 vCPUs (Intel Xeon).", "r²SCAN relaxation (10 atoms, 4×4×4 k-mesh, spin-polarised, 5 steps): 16 s on 4 vCPUs (Intel Xeon).", "r²SCAN single point with band energies, 2 runs (20 atoms, 108 k-points, spin-polarised): 22 s (bands at 21 k-points) and 28 s (bands at 41 k-points) on 16 vCPUs (Intel Xeon).", "r²SCAN single point with band energies (20 atoms, 25 k-points, bands at 10 k-points, spin-polarised): 31 s on 4 vCPUs (Intel Xeon).", "r²SCAN+SOC single point with band energies (20 atoms, 25 k-points, bands at 10 k-points): 48 s on 16 vCPUs (Intel Xeon).", "Together these used 39 vCPU-minutes."]}}